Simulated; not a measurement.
{"material": "Cu(111) on ZrC(110) (rock salt structure)", "family": "metal films on conducting carbides and nitrides", "design": {"metal": "Cu(111)", "substrate": "ZrC(110)"}, "interface": "Cu(111) on ZrC(110) (rock salt structure)", "metal_structure": "fcc", "model": "A clean film on a clean face, at 0 K. It is strained to a common cell with at least six of its atoms to a layer, and never to a smaller one or a multiple of that, even where the two lattices match, so it usually meets the face at many different sites. The work of adhesion is the work to part them, or twice the metal's surface energy if that is less. The contact angle follows from it by the Young–Dupré equation.", "method": "r²SCAN+rVV10 with PAW, in the DFT code. The learned potential PET-MAD searched for the face's reconstruction and the film's placing, and DFT relaxed the lowest that it found, with the ceramic's lower half held and the film's outer layers rigid. There is no dipole correction. The film was laid on two reconstructions. The first is from a search of the face's smallest cell, and the second is the lowest that fits this cell from further searches, of larger cells too. The work is counted from the more stable interface, which is the first, to the lower of the two bare slabs and of the two free films. The structures, the distances and the work before the sides relax are that interface's. The ceramic's surface energy is that of the lowest reconstruction that PET-MAD found in short searches of the face's smallest cell and of larger ones, by r²SCAN+rVV10, with its own PAW datasets and a smooth cutoff centred on 390 eV. It was relaxed on the slab's top, and the underside's share was taken off, so that the value is for a slab with it on both faces. A longer search might lower it. Each material's crystal, the ceramic's surface energy and the metal's were calculated once beforehand, and aren't among this design's timed runs. The crystals are from the DFT code, and a surface energy whose method isn't given above is from the DFT code.", "check_against_measurements": {"summary": "The work of adhesion was compared with published wetting, mostly read at second hand (Samsonov 1980, Xiao 1996, Nicholas 1998, Frage 2002, and others). Nearly all is of liquid drops, whose works were divided by 0.78, the median ratio of the liquids' measured tensions to the calculated surface energies. Only six pairs on these crystals were scored, too few for a verdict. Changes between Ag, Cu, Co and Ni on TiN were 0.89 J/m² off, against 1.68 for predicting none. The one change of substrate was 2.7 J/m² off, against a single doubtful angle for Co on ZrN, so the least change is supported only for a change of metal. On TiN and TiC, Ag, Cu, Co and Sn came out 0.5 to 1.2 J/m² too high. Pairs that reacted in the laboratory or were disputed were left out, though some are allowed here, such as Co on TiC. The angle was not scored, and the height is unchecked. Those six are all on the rock salt structure. Two that were found later, Cu on Mo₂C and Ag on Ti₂SnC, were missed by 0.1 and 0.2 J/m². The second was calculated to wet fully, so its value is just twice silver's surface energy. The other structures are unchecked, as are films of Sb, Bi and compounds.", "properties": {"work of adhesion": {"bar": "missed, with an error in a change of 1.30 J/m² where at most 0.45 was allowed, on 4 independent changes where 8 were needed", "least_change_taken_as_resolved": "1.5 J/m²"}}}, "caution": "Some of these results are doubtful; see the notes after them.", "work_of_adhesion_J_per_m2": 2.98, "work_to_part_J_per_m2": 2.98, "work_to_part_before_sides_relax_J_per_m2": 4.54, "work_to_part_by_PET_MAD_J_per_m2": null, "given_back_as_sides_relax_J_per_m2": null, "contact_angle_degrees": 52, "metal_surface_energy_J_per_m2": 1.85, "ceramic_surface_energy_mean_of_both_faces_J_per_m2": 3.29, "first_layer_above_highest_ceramic_atom_angstrom": 1.72, "first_layer_to_nearest_ceramic_atom": {"Cu–Zr": {"least_angstrom": 2.58, "mean_angstrom": 2.78, "film_atoms": 17, "film_atoms_near_the_least": 15, "near_means_within_angstrom": 0.35}, "Cu–C": {"least_angstrom": 1.94, "mean_angstrom": 2.56, "film_atoms": 17, "film_atoms_near_the_least": 7, "near_means_within_angstrom": 0.35}}, "in_the_top_angstrom_of_a_cell_of_the_bare_face": "1 C and 1 Zr, for the reconstruction under the film", "area_angstrom2": 93.8, "film_principal_strains": [0.0203, -0.0147], "angle_as_laid_between_film_shortest_in_plane_bond_and_face_shortest_repeat_degrees": 19.5, "k_mesh": [4, 2, 1], "structure_relaxed_by_PET_MAD": {"cell_angstrom": [[6.651, 0.0, 0.0], [0.0, 14.109, 0.0], [0.0, 0.0, 25.947]], "elements": ["Zr", "Zr", "Zr", "Zr", "Zr", "Zr", "C", "C", "C", "C", "C", "C", "Zr", "Zr", "Zr", "Zr", "Zr", "Zr", "C", "C", "C", "C", "C", "C", "Zr", "Zr", "Zr", "Zr", "Zr", "Zr", "C", "C", "C", "C", "C", "C", "Zr", "Zr", "Zr", "Zr", "Zr", "Zr", "C", "C", "C", "C", "C", "C", "Zr", "Zr", "Zr", "Zr", "Zr", "Zr", "C", "C", "C", "C", "C", "C", "Cu", "Cu", "Cu", "Cu", "Cu", "Cu", "Cu", "Cu", "Cu", "Cu", "Cu", "Cu", "Cu", "Cu", "Cu", "Cu", "Cu", "Cu", "Cu", "Cu", "Cu", "Cu", "Cu", "Cu", "Cu", "Cu", "Cu", "Cu", "Cu", "Cu", "Cu", "Cu", "Cu", "Cu", "Cu", "Cu", "Cu", "Cu", "Cu", "Cu", "Cu", "Cu", "Cu", "Cu", "Cu", "Cu", "Cu", "Cu", "Cu", "Cu", "Cu", "Cu", "Cu", "Cu", "Cu", "Cu", "Cu", "Cu", "Cu", "Cu", "Cu", "Cu", "Cu", "Cu", "Cu", "Cu", "Cu", "Cu"], "positions_angstrom": [[1.665, 2.353, 5.546], [1.665, 7.056, 5.546], [1.665, 11.759, 5.546], [4.991, 2.353, 5.546], [4.991, 7.056, 5.546], [4.991, 11.759, 5.546], [1.662, -0.0, 5.5], [1.662, 4.703, 5.5], [1.662, 9.406, 5.5], [4.987, -0.0, 5.5], [4.987, 4.703, 5.5], [4.987, 9.406, 5.5], [0.001, 0.001, 7.051], [0.001, 4.704, 7.051], [0.001, 9.407, 7.051], [3.327, 0.001, 7.051], [3.327, 4.704, 7.051], [3.327, 9.407, 7.051], [0.001, 2.353, 7.003], [0.001, 7.056, 7.003], [0.001, 11.759, 7.003], [3.327, 2.353, 7.003], [3.327, 7.056, 7.003], [3.327, 11.759, 7.003], [1.663, 2.352, 8.739], [1.663, 7.054, 8.739], [1.663, 11.758, 8.739], [4.988, 2.352, 8.739], [4.988, 7.054, 8.739], [4.988, 11.758, 8.739], [1.663, 0.0, 8.739], [1.663, 4.703, 8.739], [1.663, 9.406, 8.739], [4.988, 0.0, 8.739], [4.988, 4.703, 8.739], [4.988, 9.406, 8.739], [0.002, -0.001, 10.393], [0.006, 4.709, 10.464], [-0.0, 9.401, 10.356], [3.311, -0.007, 10.397], [3.323, 4.71, 10.38], [3.316, 9.407, 10.445], [-0.003, 2.352, 10.46], [0.002, 7.042, 10.437], [-0.014, 11.754, 10.43], [3.33, 2.351, 10.439], [3.332, 7.058, 10.434], [3.323, 11.754, 10.451], [1.674, 2.366, 11.954], [1.677, 7.047, 11.955], [1.64, 11.724, 11.948], [4.975, 2.354, 11.952], [4.988, 7.087, 11.932], [4.992, 11.737, 11.959], [1.643, -0.014, 11.983], [1.738, 4.706, 12.078], [1.618, 9.385, 12.062], [4.968, 0.007, 12.266], [5.072, 4.706, 12.214], [4.945, 9.423, 12.106], [6.82, 11.356, 14.354], [11.116, 9.997, 14.074], [8.74, 9.453, 14.054], [6.778, 13.91, 13.227], [11.508, 12.788, 14.433], [9.269, 11.893, 14.406], [7.309, 16.095, 14.421], [5.012, 15.223, 14.368], [9.779, 14.151, 13.238], [7.754, 18.621, 13.997], [5.383, 17.754, 14.265], [9.709, 16.735, 14.349], [7.846, 21.182, 14.496], [5.69, 20.106, 14.25], [10.057, 19.037, 13.227], [6.586, 23.294, 13.128], [10.31, 21.616, 14.315], [8.112, 10.762, 16.324], [5.742, 9.928, 16.251], [10.021, 9.092, 16.257], [8.404, 13.262, 16.253], [6.128, 12.419, 16.423], [10.484, 11.543, 16.375], [8.782, 15.716, 16.364], [6.442, 14.86, 16.348], [10.705, 14.078, 16.356], [9.148, 18.226, 16.251], [6.816, 17.435, 16.333], [11.142, 16.58, 16.355], [9.533, 20.685, 16.363], [7.178, 19.842, 16.341], [4.812, 19.072, 16.339], [7.65, 22.467, 16.411], [5.306, 21.566, 16.241], [9.448, 10.44, 18.391], [7.101, 9.61, 18.391], [4.753, 8.78, 18.391], [9.839, 12.929, 18.391], [7.492, 12.099, 18.391], [5.144, 11.27, 18.391], [10.23, 15.419, 18.391], [7.883, 14.589, 18.391], [5.536, 13.759, 18.391], [10.622, 17.909, 18.391], [8.274, 17.079, 18.391], [5.927, 16.249, 18.391], [11.013, 20.399, 18.391], [8.666, 19.569, 18.391], [6.318, 18.739, 18.391], [9.057, 22.059, 18.391], [6.709, 21.229, 18.391], [6.579, 10.993, 20.447], [10.882, 10.163, 20.447], [8.535, 9.333, 20.447], [6.97, 13.483, 20.447], [11.274, 12.653, 20.447], [8.926, 11.823, 20.447], [7.361, 15.972, 20.447], [5.014, 15.142, 20.447], [9.318, 14.313, 20.447], [7.753, 18.462, 20.447], [5.405, 17.632, 20.447], [9.709, 16.802, 20.447], [8.144, 20.952, 20.447], [5.796, 20.122, 20.447], [10.1, 19.292, 20.447], [6.188, 22.612, 20.447], [10.491, 21.782, 20.447]]}, "structure_relaxed_by_DFT": {"cell_angstrom": [[6.651, 0.0, 0.0], [0.0, 14.109, 0.0], [0.0, 0.0, 25.947]], "elements": ["Zr", "Zr", "Zr", "Zr", "Zr", "Zr", "C", "C", "C", "C", "C", "C", "Zr", "Zr", "Zr", "Zr", "Zr", "Zr", "C", "C", "C", "C", "C", "C", "Zr", "Zr", "Zr", "Zr", "Zr", "Zr", "C", "C", "C", "C", "C", "C", "Zr", "Zr", "Zr", "Zr", "Zr", "Zr", "C", "C", "C", "C", "C", "C", "Zr", "Zr", "Zr", "Zr", "Zr", "Zr", "C", "C", "C", "C", "C", "C", "Cu", "Cu", "Cu", "Cu", "Cu", "Cu", "Cu", "Cu", "Cu", "Cu", "Cu", "Cu", "Cu", "Cu", "Cu", "Cu", "Cu", "Cu", "Cu", "Cu", "Cu", "Cu", "Cu", "Cu", "Cu", "Cu", "Cu", "Cu", "Cu", "Cu", "Cu", "Cu", "Cu", "Cu", "Cu", "Cu", "Cu", "Cu", "Cu", "Cu", "Cu", "Cu", "Cu", "Cu", "Cu", "Cu", "Cu", "Cu", "Cu", "Cu", "Cu", "Cu", "Cu", "Cu", "Cu", "Cu", "Cu", "Cu", "Cu", "Cu", "Cu", "Cu", "Cu", "Cu", "Cu", "Cu", "Cu", "Cu"], "positions_angstrom": [[1.665, 2.353, 5.546], [1.665, 7.056, 5.546], [1.665, 11.759, 5.546], [4.991, 2.353, 5.546], [4.991, 7.056, 5.546], [4.991, 11.759, 5.546], [1.662, -0.0, 5.5], [1.662, 4.703, 5.5], [1.662, 9.406, 5.5], [4.987, -0.0, 5.5], [4.987, 4.703, 5.5], [4.987, 9.406, 5.5], [0.001, 0.001, 7.051], [0.001, 4.704, 7.051], [0.001, 9.407, 7.051], [3.327, 0.001, 7.051], [3.327, 4.704, 7.051], [3.327, 9.407, 7.051], [0.001, 2.353, 7.003], [0.001, 7.056, 7.003], [0.001, 11.759, 7.003], [3.327, 2.353, 7.003], [3.327, 7.056, 7.003], [3.327, 11.759, 7.003], [1.663, 2.352, 8.739], [1.663, 7.054, 8.739], [1.663, 11.758, 8.739], [4.988, 2.352, 8.739], [4.988, 7.054, 8.739], [4.988, 11.758, 8.739], [1.663, 0.0, 8.739], [1.663, 4.703, 8.739], [1.663, 9.406, 8.739], [4.988, 0.0, 8.739], [4.988, 4.703, 8.739], [4.988, 9.406, 8.739], [0.017, -0.002, 10.36], [0.011, 4.708, 10.43], [0.007, 9.402, 10.326], [3.309, -0.008, 10.369], [3.319, 4.709, 10.345], [3.324, 9.41, 10.409], [-0.003, 2.355, 10.448], [0.006, 7.046, 10.429], [-0.009, 11.751, 10.413], [3.333, 2.356, 10.425], [3.339, 7.06, 10.426], [3.33, 11.754, 10.443], [1.679, 2.358, 11.941], [1.687, 7.041, 11.951], [1.645, 11.741, 11.936], [4.976, 2.356, 11.944], [4.993, 7.097, 11.936], [5.005, 11.733, 11.954], [1.642, -0.012, 11.961], [1.738, 4.704, 12.06], [1.628, 9.392, 12.052], [4.966, 0.007, 12.297], [5.09, 4.699, 12.236], [4.948, 9.43, 12.093], [6.814, 11.363, 14.33], [11.136, 9.961, 14.062], [8.744, 9.467, 14.015], [6.801, 13.904, 13.217], [11.493, 12.791, 14.398], [9.257, 11.904, 14.394], [7.313, 16.104, 14.402], [5.026, 15.219, 14.33], [9.752, 14.168, 13.236], [7.747, 18.652, 13.962], [5.375, 17.743, 14.248], [9.711, 16.724, 14.326], [7.75, 21.24, 14.46], [5.645, 20.094, 14.239], [10.057, 19.044, 13.208], [6.599, 23.298, 13.101], [10.252, 21.572, 14.3], [8.1, 10.759, 16.3], [5.728, 9.935, 16.246], [10.006, 9.084, 16.22], [8.391, 13.262, 16.234], [6.114, 12.427, 16.381], [10.476, 11.536, 16.335], [8.771, 15.713, 16.338], [6.428, 14.867, 16.322], [10.693, 14.076, 16.312], [9.128, 18.22, 16.217], [6.801, 17.438, 16.3], [11.133, 16.571, 16.325], [9.499, 20.681, 16.336], [7.159, 19.844, 16.293], [4.791, 19.07, 16.31], [7.64, 22.474, 16.388], [5.287, 21.571, 16.212], [9.451, 10.447, 18.346], [7.104, 9.617, 18.346], [4.756, 8.787, 18.346], [9.842, 12.936, 18.346], [7.495, 12.106, 18.346], [5.148, 11.277, 18.346], [10.234, 15.426, 18.346], [7.886, 14.596, 18.346], [5.539, 13.766, 18.346], [10.625, 17.916, 18.346], [8.277, 17.086, 18.346], [5.93, 16.256, 18.346], [11.016, 20.406, 18.346], [8.669, 19.576, 18.346], [6.321, 18.746, 18.346], [9.06, 22.066, 18.346], [6.712, 21.236, 18.346], [6.582, 11.0, 20.402], [10.886, 10.17, 20.402], [8.538, 9.34, 20.402], [6.973, 13.49, 20.402], [11.277, 12.66, 20.402], [8.929, 11.83, 20.402], [7.364, 15.98, 20.402], [5.017, 15.15, 20.402], [9.321, 14.32, 20.402], [7.756, 18.469, 20.402], [5.408, 17.639, 20.402], [9.712, 16.81, 20.402], [8.147, 20.959, 20.402], [5.8, 20.129, 20.402], [10.103, 19.299, 20.402], [6.191, 22.619, 20.402], [10.494, 21.789, 20.402]]}, "notes_on_the_results": {"warnings": ["The first layer has been pulled out of shape. For 2 of its 17 Cu, the nearest atom of the film's other layers is 3.27 to 3.35 Å away, against 2.51 Å as it was laid. Parting the film just behind that layer wasn't calculated.", "The ceramic's top, from which the height is taken, is at its highest C, and 0.32 Å above the bare face's. Of the atoms in its outer 1 Å, 3 of 6 C have risen by 0.12 to 0.32 Å. The rest have kept their heights within 0.1 Å.", "The film lies on a reconstruction that, when bare, is 0.45 J/m² above the other. The work to part assumes that the face has time to rebuild as it's bared, and would be 3.43 J/m² if it hadn't. A film that is laid cold may stay on the lower reconstruction, where it takes 2.69 J/m² to part.", "The face's reconstructions come from short searches, so the film or the bare face may prefer yet another."], "why_null": "work_to_part_by_PET_MAD_J_per_m2 and given_back_as_sides_relax_J_per_m2 weren't calculated for the slabs that give the work to part."}, "run_times": ["search of a film's placings with PET-MAD (128 atoms): 105 s on 16 vCPUs (AMD EPYC).", "r²SCAN+rVV10 relaxation of a slab, 5 runs (60 to 128 atoms): 27 to 1,534 s each on 16 vCPUs (AMD EPYC, Intel Xeon).", "r²SCAN+rVV10 single point of a bare slab, 2 runs (60 atoms): 20 to 31 s each on 16 vCPUs (AMD EPYC, Intel Xeon).", "r²SCAN+rVV10 single point of a bare film in the DFT code, 2 runs (68 atoms): 38 to 115 s each on 16 vCPUs (AMD EPYC, Intel Xeon).", "r²SCAN+rVV10 single point of a joined cell, 2 runs (128 atoms): 77 to 227 s each on 16 vCPUs (AMD EPYC, Intel Xeon).", "search of a film's placings with PET-MAD (128 atoms): 358 s on 16 vCPUs (AMD EPYC).", "r²SCAN+rVV10 relaxation of a joined cell (128 atoms): 629 s on 16 vCPUs (Intel Xeon).", "r²SCAN+rVV10 relaxation of a bare slab, 2 runs (60 atoms): 58 to 1,013 s each on 16 vCPUs (Intel Xeon).", "r²SCAN+rVV10 relaxation of a bare film in the DFT code, 2 runs (68 atoms): 55 to 714 s each on 16 vCPUs (AMD EPYC)."]}